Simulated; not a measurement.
{"formula": "Ba2PuRuO6", "space_group": "Fm-3m", "property": "magnetic ground state among collinear orders", "method": {"name": "r²SCAN", "program": "dft", "known_error": "On compounds of Ce, Yb and the actinides in our tests, it told rightly whether a magnet has a net moment or is an antiferromagnet in 29 of 41, and gave moments to 30 of 43 that have no magnetic order."}, "notes": ["The moments are spins alone, and a site's is that within a sphere whose radius is about 0.4 of its atom's shortest bond. That holds only a third to three quarters of a 4d or 5d ion's spin.", "The values with spin–orbit coupling rest on a further run, with no atom moved and the spins started along c. All the others leave it out. A small change in an actinide's spin doesn't show that the coupling matters little.", "The polarisation is averaged over about 0.1 eV.", "A partly filled 5f shell has several states in r²SCAN, and a calculation can end in one that is up to 0.1 eV per atom above the lowest, with another gap and another ranking of the magnetic orders.", "The moments on plutonium are the spins alone, without the orbital moment, which opposes the spin and is usually as large or larger. The real moments on plutonium, and their order, may be quite different, or they may vanish.", "Without a U, r²SCAN can turn an insulating oxide or halide with moments into a metal.", "The magnetic orders were compared without spin–orbit coupling, which is strong on Ru, and can change which is lowest.", "r²SCAN can give a metal moments that are too large, or that the real one lacks, and can choose the wrong order."], "caution": "Some of these results are doubtful; see the notes after them.", "structure": {"cell": {"a": 8.359}, "sites": [["Ba", "8c", 0.25, 0.25, 0.25], ["Pu", "4a", 0, 0, 0], ["Ru", "4b", 0.5, 0.5, 0.5], ["O", "24e", 0.2603, 0, 0]], "relaxed_in": "r²SCAN", "starting_structure": "a calculated one from the Alexandria database"}, "values": {"magnetic_order": "ferrimagnetic", "kind_of_order_is_decided_in_this_method": true, "net_moment_μB_per_formula_unit": 2.0, "magnetisation_T": 0.16, "site_moments_μB": {"Pu": 3.43, "Ru": -1.07, "O": -0.11}, "spin_polarisation_at_fermi_level_percent": 100, "whole_band_gap_of_the_insulating_spin_eV": 2.61, "with_spin_orbit": {"sizes_of_spin_moments_μB": {"Pu": 3.23, "Ru": 1.03}, "net_spin_moment_μB_per_formula_unit": 1.86}, "without_it_on_the_same_k_points": {"sizes_of_spin_moments_μB": {"Pu": 3.43, "Ru": 1.06}, "net_spin_moment_μB_per_formula_unit": 2.0}, "list_of_orders": [{"order": "the ground state's order (spins opposed in all of the Pu–Ru pairs at 4.18 Å and none of the Pu–Pu pairs at 5.91 Å)", "energy_meV_per_magnetic_atom": 0}, {"order": "spins opposed in half of the Pu–Ru pairs at 4.18 Å and half of the Pu–Pu pairs at 5.91 Å", "energy_meV_per_magnetic_atom": 62}, {"order": "spins opposed in 2/3 of the Pu–Ru pairs at 4.18 Å and 2/3 of the Pu–Pu pairs at 5.91 Å", "energy_meV_per_magnetic_atom": 101}]}, "ground_state": {"method": "r²SCAN", "program": "dft", "energy_above_hull_meV_per_atom": 1}, "notes_on_the_results": {"notes": ["By their coarse meshes of k-points, the list's energies can be several meV off.", "Spins are opposed in all of the Pu–Ru pairs at 4.18 Å and in none of the Pu–Pu pairs at 5.91 Å. The pairs that O bridges at over 140° are Pu–O–Ru at 4.18 Å (180°), all opposed.", "This is the lowest state found from seven collinear starts. The list's distances and energies, per Pu or Ru atom, are from rougher runs with fewer k-points, on the structure relaxed from parallel spins. Some spins of a parallel start turned over by themselves, so there is no relaxed parallel state to compare with. The list leaves out further states, from +116 up.", "It is a half-metal, with its gap in the minority spin. r²SCAN puts the filled 5f levels of plutonium too high and the empty ones too low, which can close a gap, and then makes its magnetic order and spin polarisation unreliable."]}}